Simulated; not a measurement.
{"formula": "Ni2Cu3Ga8", "space_group": "Cmmm", "property": "Bader charges", "method": {"name": "r²SCAN, with Bader's analysis of the density", "program": "our DFT code", "known_error": "In our tests on over 100 crystals, our DFT code's and VASP's mean charges of an element differed by 0.01 e in the median, and by about 0.3 e at most, in perchlorates, where our DFT code's match a calculation with all the electrons."}, "notes": ["Sites are numbered by element in the order of the structure's list, and are given only where an element's atoms differ by 0.05 e or more.", "A Bader charge is not an oxidation state: in a salt it's usually smaller, and in an alloy it also counts how the atoms share the space.", "Our own script averages the atoms' charges, and gives any maximum of the density on a bond between two like atoms of a non-metal or metalloid to those atoms.", "Electrons between the atoms, as in an electride, count as an atom's unless the density has a maximum there."], "values": {"mean_charges_e": {"Ni": -0.61, "Cu": -0.3, "Ga": 0.26}, "charges_of_unlike_sites_e": {"Cu1": 0.0, "Cu2": -0.44, "Ga1": 0.23, "Ga2": 0.3, "Ga3": 0.26}, "mean_basin_volumes_Å3": {"Ni": 13.7, "Cu": 13.5, "Ga": 15.0}}, "structure": {"cell": {"a": 8.053, "b": 11.64, "c": 4.021}, "sites": [["Ni", "4i", 0, 0.2508, 0], ["Cu", "2a", 0, 0, 0], ["Cu", "4h", 0.2439, 0, 0.5], ["Ga", "4j", 0, 0.1409, 0.5], ["Ga", "4j", 0, 0.3752, 0.5], ["Ga", "8p", 0.2427, 0.3666, 0]], "relaxed_in": "r²SCAN", "starting_structure": "a calculated one from the Alexandria database"}, "ground_state": {"method": "r²SCAN", "program": "our DFT code", "energy_above_hull_meV_per_atom": 30, "magnetic_order": "none"}, "run_times": {"this_property": ["Our DFT code, r²SCAN single point with Bader charges (13 atoms, 540 k-points): 21 s on 16 vCPUs (AMD EPYC)."]}}